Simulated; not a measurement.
{"formula": "FeO", "space_group": "C2/m", "property": "core-level binding energy in X-ray photoemission", "of": {"line": "Fe 2p3/2"}, "method": {"name": "r²SCAN+U (U = 2.5 eV on Fe) without the valence electrons' spin–orbit coupling, with a core electron taken out of one atom in a supercell of 60 atoms, and the valence electrons relaxed (ΔSCF)", "program": "dft", "known_error": "We have set no line with a U against a measurement. Without one, r²SCAN's own energies in crystals with a gap were usually too high, by up to 1.3 eV for a 1s line and 3.8 for others."}, "notes": ["The spins were started in the crystal's antiferromagnetic order. The calculated moment on Fe, if it is real, would split the line into a multiplet. The hole's spin is lined up with it in the cheaper way, and only that one energy is given. Whether the hole leaves its atom in the same spin state isn't checked.", "Counted from the valence band's top, an energy tells as much of that top as of the atom's charge, and a spectrum that is counted from the Fermi level would lie higher.", "The energies are the calculation's own, with no measured line to set their scale. In the supercell, the DFT code's search for a lower state of the electrons was off. Satellites, vibrations and surfaces are left out.", "The remaining notes are on the crystal's structure and ground state.", "The crystal's structure is within 0.1 Å of space group Immm.", "A real form can lie above another if it is made at high pressure or temperature. DFT can also misrank two forms, as r²SCAN puts rutile above anatase, and hcp Co above bcc.", "In our tests on oxides, the gap in r²SCAN with a U missed measured ones by 0.5 eV on average, and was about as often too wide as too narrow.", "r²SCAN+U can choose the wrong magnetic order, or give one to a crystal that really has none.", "With a U, an order of the d orbitals can distort a crystal far more than it really does."], "caution": "Some of these results are doubtful; see the notes after them.", "values": {"binding_energy_from_the_valence_band_top_eV": 709.54, "counted_from": "the valence band's top"}, "structure": {"cell": {"a": 5.33, "b": 3.096, "c": 2.956, "beta": 123.14}, "sites": [["Fe", "2a", 0, 0, 0], ["O", "2d", 0, 0.5, 0.5]], "relaxed_in": "r²SCAN+U (U = 2.5 eV on Fe)", "starting_structure": "a measured one from the Crystallography Open Database"}, "ground_state": {"method": "r²SCAN+U", "program": "dft", "energy_above_hull_meV_per_atom": 31, "magnetic_order": "antiferromagnetic", "kind_of_order_is_decided_in_this_method": false}, "notes_on_the_results": {"notes": ["The hole leaves the supercell charged. The DFT code adds 0.41 eV for its periodic images, with the electrons' permittivity of 5.8 to 6.1 that it gives in PBEsol+U.", "The DFT code warns that with the hole the electrons may not have ended in the intended state or in the lowest, so that energy is less sure.", "The remaining notes are on the crystal's structure and ground state.", "The crystal's relaxation began in space group R-3m with 2 atoms in the primitive cell, and didn't keep that symmetry.", "Another structure of this formula, one from the Materials Project in space group C2/c, lies 14 meV per atom below the crystal.", "The lowest calculated mixture of competing phases rests on the fitted energy of Fe, with which that metal's compounds are usually off by 0.1 eV for each of its atoms, and seldom by over 0.3. Alloys and other metal-rich compounds of Fe are left out in r²SCAN+U, and one of them might lower the mixture.", "The magnetic order is undecided, since a last start reached a state below the one that is given, and no other orders were tried there.", "The magnetic order is in doubt, since the runs that ranked the orders may have filled the orbitals differently.", "Relaxed from bonds that are long and short in turn from ion to ion, which the starting structure's symmetry forbids, the crystal reaches a state with opposed spins that lies 23 meV per Fe below the state that is given, with a gap of about 1.6 eV. That shifts atoms by up to 0.15 Å, and the gain includes any tilts or other moves that come with it. So it would distort, and the values are the undistorted crystal's."]}, "run_times": {"this_property": ["r²SCAN+U single point (4 atoms, 240 k-points, spin-polarised): 12 s on 4 vCPUs (Intel Xeon).", "PBEsol+U DFPT permittivity and Born charges with their ground state (4 atoms, 500 k-points, 600-point k-mesh for the field's response in a reduced basis, 1,792-point k-mesh for the sum of the electric susceptibility, spin-polarised): 1.8 min on 16 vCPUs (AMD EPYC).", "pydefect, image-charge correction: 1 s on 4 vCPUs (Intel Xeon).", "r²SCAN+U ΔSCF core-level binding energy from a ground state and a core-hole run (60 atoms, 16 k-points, spin-polarised): 2.7 min on 16 vCPUs (AMD EPYC).", "r²SCAN single point (4 atoms, 240 k-points, spin-polarised): 24 s on 4 vCPUs (Intel Xeon).", "r²SCAN ΔSCF core-level binding energy from a ground state and a core-hole run, with its final state rejected (60 atoms, 16 k-points, spin-polarised): 3.5 min on 16 vCPUs (AMD EPYC).", "Together these used 2.2 vCPU-hours."]}}